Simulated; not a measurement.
{"formula": "VNiPd6", "space_group": "P4/mmm", "property": "magnetic ground state among collinear orders", "method": {"name": "r²SCAN", "program": "dft", "known_error": "On metals of V to Ni other than oxides and halides in our tests, it told rightly whether a magnet has a net moment or is an antiferromagnet in 82 of 96, made strong magnets' net moments 14% too large on average, and gave moments to 13 of 22 that have no magnetic order. Its competing phases and elements may have used any of our builds. Put on one zero, their energies agreed within 0.13 meV per atom in nine of ten, but about one magnetic run in fifty ended in another state."}, "notes": ["The moments are spins alone, and a site's is that within a sphere whose radius is about 0.4 of its atom's shortest bond.", "A label such as Pd1 counts that element's sites, in the structure's order.", "Plain r²SCAN's moments in the antiferromagnetic metals that we tested were about right where the measured ones are large, but 1 to 2 μB too high where those are about 2 μB or less. Plain r²SCAN also gives moments, small or large, to many metals that have no magnetic order."], "caution": "Some of these results are doubtful; see the notes after them.", "structure": {"cell": {"a": 5.455, "c": 3.848}, "sites": [["V", "1a", 0, 0, 0], ["Ni", "1c", 0.5, 0.5, 0], ["Pd", "2f", 0, 0.5, 0], ["Pd", "4k", 0.2478, 0.2478, 0.5]], "relaxed_in": "r²SCAN", "starting_structure": "a calculated one from the Alexandria database"}, "values": {"magnetic_order": "antiferromagnetic", "kind_of_order_is_decided_in_this_method": true, "net_moment_μB_per_formula_unit": 0.0, "site_moments_μB": {"V": [1.52, -1.52], "Ni": [1.24, -1.24], "Pd1": [0.04, -0.04]}, "list_of_orders": [{"order": "the ground state's order (spins opposed in all of the V–V pairs at 3.85 Å, all of the Ni–Ni pairs at 3.85 Å, none of the Ni–V pairs at 3.86 Å and none of the V–V pairs at 5.46 Å)", "energy_meV_per_magnetic_atom": -29}, {"order": "parallel spins", "energy_meV_per_magnetic_atom": 0}, {"order": "spins opposed in all of the V–V pairs at 3.85 Å, all of the Ni–Ni pairs at 3.85 Å, half of the Ni–V pairs at 3.86 Å and half of the V–V pairs at 5.46 Å", "energy_meV_per_magnetic_atom": 4.4}, {"order": "Ni opposed to V (spins opposed in none of the V–V pairs at 3.85 Å, none of the Ni–Ni pairs at 3.85 Å, all of the Ni–V pairs at 3.86 Å and none of the V–V pairs at 5.46 Å)", "energy_meV_per_magnetic_atom": 22}]}, "ground_state": {"method": "r²SCAN", "program": "dft", "energy_above_hull_meV_per_atom": 29}, "notes_on_the_results": {"notes": ["By their coarse meshes of k-points, the list's energies can be several meV off.", "Spins are opposed in all of the Ni–Ni pairs at 3.85 Å and in all of the V–V pairs at 3.85 Å. The spins form alternating (001) layers, 3.8 Å apart.", "This is the lowest state found from 11 collinear starts. The list's distances and energies, per V or Ni atom, are from rougher runs with fewer k-points, on the structure relaxed from parallel spins. With the full k-points, and relaxed only where that promised a gain, this state lies 28 meV per V or Ni atom below parallel spins. Relaxing this order promised next to no gain, so its structure is the one to which the parallel start relaxed. The list leaves out further states, from +6.2 up."]}}